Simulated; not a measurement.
{"formula": "Mn4Co8GaSi3", "space_group": "R-3m", "property": "magnetic moments under pressure", "method": {"name": "r²SCAN, from cells of slightly less and more volume with the shape and atoms relaxed, at 0 K", "program": "dft", "known_error": "In our tests of r²SCAN on three strongly magnetic metals, the net moment's fall with pressure was within 12% of the measured one in two of them, but three times too small in YFe₂, and in 29 crystals whose d ln m/d ln V was 1 or more, another meta-GGA found no magnetic order in half, and typically differed by a factor of two in the rest."}, "notes": ["The remaining notes are on the crystal's structure and ground state.", "r²SCAN can give a metal moments that are too large, or that the real one lacks, and can choose the wrong order."], "structure": {"cell": {"a": 3.962, "c": 38.84}, "sites": [["Mn", "6c", 0, 0, 0.1254], ["Mn", "6c", 0, 0, 0.3751], ["Co", "6c", 0, 0, 0.0642], ["Co", "6c", 0, 0, 0.1875], ["Co", "6c", 0, 0, 0.3109], ["Co", "6c", 0, 0, 0.4379], ["Ga", "3a", 0, 0, 0], ["Si", "3b", 0, 0, 0.5], ["Si", "6c", 0, 0, 0.2498]], "relaxed_in": "r²SCAN", "starting_structure": "a calculated one, made by putting other elements into a structure from the Materials Project or the Crystallography Open Database and relaxing it with the learned potential PET-OMat"}, "values": {"log_moment_slope_with_log_volume": 0.37, "hydrostatic_bulk_modulus_GPa": 226}, "ground_state": {"method": "r²SCAN", "program": "dft", "energy_above_hull_meV_per_atom": 0, "magnetic_order": "ferromagnetic"}, "notes_on_the_results": {"notes": ["With 2% less and more volume (steps of 0.02 in ln V), and the shape and atoms relaxed, in the same magnetic order, the pressure changes by +4.75 and −4.30 GPa, which is a bulk modulus of 226 GPa. Each 1% of volume changes a by 0.33% and c by 0.34%.", "The integral of the spin density's size, which is 1.39 μB per atom, changes by −0.71% when squeezed and by +0.78% when stretched, so d ln m/d ln V is 0.37. The net moment changes by −0.040 and +0.060 μB per formula unit."]}, "run_times": {"this_property": ["r²SCAN relaxation in a fixed cell, 5 runs (16 atoms, 675 k-points, spin-polarised): from 49 s (2 steps) to 62 s (3 steps) on 16 vCPUs (Intel Xeon), summing to 4.7 min."]}}